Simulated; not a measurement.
{"series": "Ions by the loss of Cl from MCl4(OH2), in the gas", "what_changes": "the central atom, M", "about": "These values are gathered from the members' own records, and the series may have further members that aren't given here. A pair of members is compared in the methods that have both. The methods disagree on it if two put it in opposite orders, each by more than any stated margin, and it's otherwise too close to tell if one is within that margin. Signs are counted likewise. A percentage is null where the mean size is within the margin. Agreement between methods doesn't show that they're right.", "quantities": [{"quantity": "the threshold at 0 K of dissociative attachment, with the electron on what is lost, in eV"}, {"quantity": "the threshold at 0 K of dissociative ionisation, in eV", "methods_and_checks": ["A threshold is the least energy that an electron has to bring for the parts at rest, with no barrier or resonance calculated, and a negative one means that the step gives out energy. Single points in PySCF, in a triple-zeta basis with diffuse functions (quadruple zeta for CCSD(T)), on ωB97X-D3(BJ) structures, with a shared spin–orbit shift and, unless the value is vertical, zero-point energy. A member may never have been made. Each ion has the lowest form that any start reached. Other isomers weren't searched for, and may lie lower. The check that follows covers only the members that are marked as within it. On 16 measured thresholds of dissociative ionisation (of halomethanes, three hydrides and three carbonyls), ωB97M-V is off by a mean of 0.25 eV (2.1%), which passes the limit of 3% that was set beforehand, as do its trends."], "members": [{"member": "e⁻ + TiCl4(OH2) → TiCl3(OH2)⁺ + Cl + 2 e⁻", "ωB97M-V": 10.82, "PBE0-D3(BJ)": 10.8, "r²SCAN-D4": 10.87, "B2GP-PLYP-D3(BJ)": 10.78, "CCSD(T)": 10.8}, {"member": "e⁻ + ZrCl4(OH2) → ZrCl3(OH2)⁺ + Cl + 2 e⁻", "ωB97M-V": 11.17, "PBE0-D3(BJ)": 11.11, "r²SCAN-D4": 11.17, "B2GP-PLYP-D3(BJ)": 11.16, "CCSD(T)": 11.17}, {"member": "e⁻ + HfCl4(OH2) → HfCl3(OH2)⁺ + Cl + 2 e⁻", "ωB97M-V": 11.23, "PBE0-D3(BJ)": 11.16, "r²SCAN-D4": 11.23, "B2GP-PLYP-D3(BJ)": 11.22, "CCSD(T)": 11.23}, {"member": "e⁻ + SnCl4(OH2) → SnCl3(OH2)⁺ + Cl + 2 e⁻", "ωB97M-V": 10.82, "PBE0-D3(BJ)": 10.79, "r²SCAN-D4": 10.86, "B2GP-PLYP-D3(BJ)": 10.77, "CCSD(T)": 10.8}], "agreement": {"margin": 0.05, "all methods": {"on_each_member's_sign": {"agree": 4, "disagree": 0}, "on_each_pair's_order": {"agree": 4, "disagree": 0, "too_close_to_tell": 2}}, "PBE0-D3(BJ) against ωB97M-V": {"on_each_member's_sign": {"agree": 4, "disagree": 0}, "on_each_pair's_order": {"agree": 4, "disagree": 0, "too_close_to_tell": 2}, "mean_difference": -0.045, "mean_absolute_difference_as_percent_of_the_mean_size": 0.4, "mean_absolute_difference_in_changes_between_members_as_percent_of_their_mean_size": 11.4}, "r²SCAN-D4 against ωB97M-V": {"on_each_member's_sign": {"agree": 4, "disagree": 0}, "on_each_pair's_order": {"agree": 5, "disagree": 0, "too_close_to_tell": 1}, "mean_difference": 0.0225, "mean_absolute_difference_as_percent_of_the_mean_size": 0.2, "mean_absolute_difference_in_changes_between_members_as_percent_of_their_mean_size": 12.0}, "B2GP-PLYP-D3(BJ) against ωB97M-V": {"on_each_member's_sign": {"agree": 4, "disagree": 0}, "on_each_pair's_order": {"agree": 5, "disagree": 0, "too_close_to_tell": 1}, "mean_difference": -0.0275, "mean_absolute_difference_as_percent_of_the_mean_size": 0.2, "mean_absolute_difference_in_changes_between_members_as_percent_of_their_mean_size": 9.5}, "CCSD(T) against ωB97M-V": {"on_each_member's_sign": {"agree": 4, "disagree": 0}, "on_each_pair's_order": {"agree": 5, "disagree": 0, "too_close_to_tell": 1}, "mean_difference": -0.01, "mean_absolute_difference_as_percent_of_the_mean_size": 0.1, "mean_absolute_difference_in_changes_between_members_as_percent_of_their_mean_size": 5.1}}}, {"quantity": "the threshold at 0 K of dissociative attachment, with the electron on what remains, in eV"}]}